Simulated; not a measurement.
{"material": "amorphous SiO₂/largely crystalline HfO₂ with an oxide layer of 50% Ga and 50% In", "family": "dipole layers between amorphous silica and largely crystalline hafnia", "design": {"dopant": "Ga", "codopant": "In", "share": 50}, "added_cations_1e14_per_cm2": {"Ga": 3.63, "In": 3.63}, "method": "Learned potentials made this structure. NEP89 quenched the two films, and PET-MAD relaxed them, and then, with every mass set to 25 u, melted the middle of the stack at 5000 K, held it at 3200 K for 4.5 ps, cooled it to 1400 K in 9 ps and then to 100 K, and relaxed it. r²SCAN at 500 eV (PAW, Γ point, dipole correction) then relaxed it for up to 12 steps, towards 0.12 eV/Å. Atoms tagged 0 stayed where the potentials put them, and those tagged 2 moved as one body. The undoped stacks' and crystalline oxides' values were calculated beforehand in the DFT code, with the same PAW files. A threshold shift is the vacuum step of a blank, which is the same stack with a layer of HfO₂, less this stack's.", "check_against_measurements": "This method missed its check: for six elements, differences between mean shifts were 0.32 V off, where 0.25 was allowed and predicting no change gives 0.44. That supports a large change's direction, and not its size. The other quantities are unchecked. No measured shift was compared for Ga. No measured shift was compared for In.", "limits": "There is no silicon channel, gate metal or fixed charge, and the layer was put at the interface by hand. The potentials have no explicit long-range electrostatics. PET-MAD's energies favour large dipoles more than r²SCAN's do, so it probably exaggerates differences between layers. The slab's free faces can set its gap. The melt's height is fixed by an assumed volume for each oxide, which the added thickness mostly repeats.", "note": "This is one small glass. Its step scatters from glass to glass by 0.6 to 1.2 V, depending on the layer, so only the mean of many is a prediction. A state's shares are as the DFT code divides it among the atoms, and another division would give other shares.", "zero_of_the_shifts": "The blank only adds HfO₂ to HfO₂, which should shift nothing, yet its vacuum step lies 0.26 ± 0.05 V from that of the stack with no layer, for an unknown cause. So the zero of these shifts is unsure by about that much, and those from the blank were mostly more negative than the measured ones. This layer's mean shift is negative from the blank and positive from the stack with no layer, so the calculation doesn't show which way it moves a threshold.", "threshold_shift_of_all_cells_V": {"mean": -0.091, "standard_error": 0.069, "cells": 128, "mean_from_the_stack_with_no_layer": 0.173}, "r2SCAN": {"vacuum_step_hafnia_less_silica_eV": -1.232, "slab_gap_eV": 2.774, "highest_filled_state_shares": {"Si": 0.0, "O": 0.95, "Hf": 0.01, "Ga": 0.02, "In": 0.02}, "lowest_empty_state_shares": {"Si": 0.02, "O": 0.56, "Hf": 0.05, "Ga": 0.17, "In": 0.2}, "threshold_shift_V": -0.743, "largest_force_left_eV_per_angstrom": 0.102, "dopants": {"Ga": {"effective_coordination_number": 3.7, "oxygen_bond_angstrom": 1.845, "share_of_its_oxygens_on_Si": 0.21, "share_of_its_oxygens_on_Hf": 0.57}, "In": {"effective_coordination_number": 4.0, "oxygen_bond_angstrom": 2.08, "share_of_its_oxygens_on_Si": 0.2, "share_of_its_oxygens_on_Hf": 0.67}}, "Si_O_Si_bridges": 44, "oxygens_on_one_Si": 8, "O_O_bonds": 0}, "structure_from_the_learned_potentials": {"cell_angstrom": [10.5, 10.5, 29.0], "elements": "Si Si O O O Si O Si Si O O Si O O Si O O O O O O Si O O Si Si Si Si O O O Si O O O O Si O Si O O O O O Si O O O Si O O Si O Si O O Si O O O Si O Si O O O O O Si O Si O O O O Hf O Hf O Hf O O Hf O Hf Hf O O Hf O O O Hf O Hf O Hf O O O Hf O Hf O Hf Hf O Hf O O O O O O O O O O O O Hf O O O O Hf Hf O O Hf O O O Hf Hf Hf O Hf O O Hf O O O O Ga Ga In Ga O O Ga O O O O O In O In In O O O", "tags": "01101100010001111011011010111101100111011111110010010011101000001100010021211111222212222112121221111122111221211121212122121212122221222111221111111111111111111111", "positions_angstrom": [[5.265, 9.789, 6.322], [7.533, 5.769, 9.32], [6.286, 3.226, 13.8], [4.364, 3.748, 6.727], [8.55, 5.036, 10.389], [10.399, 4.852, 16.315], [2.082, 4.79, 7.378], [4.171, 7.804, 8.335], [0.012, 1.104, 7.049], [3.938, 10.041, 11.973], [4.382, 6.175, 8.055], [0.307, 8.926, 6.057], [2.952, 1.602, 7.532], [9.776, 9.358, 12.079], [9.654, 7.843, 11.546], [8.527, 3.707, 12.827], [6.438, 5.367, 12.298], [5.263, 8.869, 7.7], [8.213, 2.627, 9.268], [0.178, 9.909, 14.53], [6.665, 4.502, 8.848], [4.17, 8.479, 11.49], [1.812, 2.938, 9.244], [0.81, 10.486, 6.161], [10.484, 10.441, 13.001], [8.231, 9.89, 6.294], [1.955, 6.622, 12.83], [6.736, 6.873, 11.782], [2.236, 7.065, 14.424], [2.059, 1.836, 19.72], [0.596, 0.721, 8.547], [6.923, 3.827, 12.455], [10.249, 6.055, 15.293], [3.448, 6.298, 5.686], [4.139, 8.991, 5.396], [8.25, 7.308, 12.178], [2.811, 0.708, 11.682], [6.433, 3.018, 11.106], [2.056, 1.378, 8.865], [2.955, 7.567, 12.008], [9.507, 7.983, 9.913], [9.573, 1.281, 13.045], [6.663, 6.838, 10.146], [3.235, 3.446, 14.4], [9.336, 3.705, 9.861], [2.963, 2.285, 12.12], [1.498, 8.148, 5.266], [10.365, 4.466, 8.854], [9.862, 2.817, 12.605], [6.758, 9.815, 5.636], [2.825, 8.132, 7.477], [6.603, 3.024, 9.478], [8.307, 6.558, 8.147], [2.994, 7.885, 5.869], [4.12, 8.231, 9.884], [2.755, 0.606, 10.063], [2.324, 3.493, 13.094], [8.932, 0.849, 6.686], [0.427, 7.014, 12.251], [9.318, 9.075, 5.368], [3.603, 5.219, 6.947], [0.397, 2.699, 6.938], [4.455, 2.186, 7.334], [5.073, 0.924, 6.496], [2.292, 5.048, 12.538], [10.157, 2.937, 11.014], [5.297, 2.321, 8.732], [10.45, 8.149, 7.476], [1.056, 3.74, 8.047], [5.565, 7.942, 12.154], [9.045, 8.014, 8.305], [8.076, 9.159, 7.727], [1.942, 5.658, 23.674], [1.975, 9.844, 20.07], [8.937, 5.658, 23.67], [8.898, 8.559, 18.348], [7.017, 9.94, 17.958], [3.599, 5.945, 19.583], [3.528, 7.346, 17.9], [7.14, 0.711, 19.609], [8.931, 2.848, 23.73], [1.936, 0.407, 23.68], [0.188, 1.699, 23.308], [0.192, 0.446, 21.724], [8.82, 3.223, 18.24], [8.944, 9.536, 22.21], [8.942, 0.409, 23.682], [0.188, 3.172, 21.922], [3.69, 6.947, 23.306], [8.858, 1.827, 19.789], [5.344, 7.061, 19.728], [5.439, 8.097, 23.733], [7.204, 5.98, 19.623], [5.435, 0.407, 23.666], [1.895, 8.619, 18.451], [7.197, 0.44, 21.724], [1.94, 4.285, 22.203], [1.793, 4.557, 19.852], [5.483, 4.59, 20.072], [0.202, 2.448, 18.242], [5.463, 3.424, 18.388], [5.448, 1.88, 19.947], [8.935, 4.283, 22.204], [7.175, 5.694, 21.724], [0.145, 5.99, 19.618], [3.773, 0.759, 19.691], [7.138, 9.813, 14.583], [5.432, 4.287, 22.207], [1.942, 2.849, 23.731], [5.559, 3.802, 16.3], [1.94, 8.1, 23.732], [0.236, 10.084, 18.071], [8.925, 7.112, 19.862], [8.891, 1.408, 16.64], [7.194, 8.418, 21.921], [7.178, 7.424, 18.087], [5.435, 5.655, 23.685], [8.883, 9.828, 20.0], [3.677, 0.438, 21.719], [1.929, 7.113, 19.879], [5.44, 9.529, 22.203], [5.432, 2.848, 23.731], [0.213, 7.539, 18.099], [3.69, 8.414, 21.913], [6.998, 6.535, 14.765], [3.684, 1.698, 23.3], [2.117, 3.222, 18.052], [3.686, 3.162, 21.906], [3.754, 9.984, 18.016], [7.189, 6.947, 23.308], [0.192, 8.418, 21.911], [0.194, 5.695, 21.719], [7.182, 3.168, 21.912], [0.205, 0.884, 19.644], [0.192, 6.951, 23.302], [1.941, 9.535, 22.205], [3.694, 5.691, 21.722], [5.424, 8.485, 18.273], [5.427, 9.772, 20.024], [8.889, 8.494, 16.293], [7.185, 1.701, 23.302], [8.944, 8.097, 23.734], [2.022, 1.508, 16.444], [8.898, 4.517, 20.06], [3.919, 2.079, 17.96], [4.856, 2.897, 14.874], [3.63, 0.724, 16.61], [7.244, 4.853, 15.744], [7.214, 8.2, 15.301], [1.443, 0.234, 12.384], [3.714, 4.581, 18.143], [3.446, 7.731, 15.842], [0.731, 3.199, 13.393], [5.014, 1.125, 15.513], [7.007, 2.11, 18.01], [1.355, 4.196, 16.452], [2.024, 8.83, 16.331], [7.093, 0.64, 16.086], [7.195, 4.69, 18.048], [0.19, 0.722, 16.207], [0.281, 7.971, 15.473], [9.069, 3.885, 16.065], [10.03, 5.067, 17.925], [5.166, 8.294, 16.148]]}, "structure_after_r2SCAN": {"cell_angstrom": [10.5, 10.5, 29.0], "elements": "Si Si O O O Si O Si Si O O Si O O Si O O O O O O Si O O Si Si Si Si O O O Si O O O O Si O Si O O O O O Si O O O Si O O Si O Si O O Si O O O Si O Si O O O O O Si O Si O O O O Hf O Hf O Hf O O Hf O Hf Hf O O Hf O O O Hf O Hf O Hf O O O Hf O Hf O Hf Hf O Hf O O O O O O O O O O O O Hf O O O O Hf Hf O O Hf O O O Hf Hf Hf O Hf O O Hf O O O O Ga Ga In Ga O O Ga O O O O O In O In In O O O", "tags": "01101100010001111011011010111101100111011111110010010011101000001100010021211111222212222112121221111122111221211121212122121212122221222111221111111111111111111111", "positions_angstrom": [[5.265, 9.789, 6.322], [7.495, 5.795, 9.308], [5.889, 3.243, 13.742], [4.364, 3.748, 6.727], [8.524, 5.088, 10.378], [9.719, 4.797, 16.178], [2.082, 4.79, 7.378], [4.171, 7.804, 8.335], [0.012, 1.104, 7.049], [3.668, 9.956, 12.04], [4.382, 6.175, 8.055], [0.307, 8.926, 6.057], [2.952, 1.602, 7.532], [9.445, 9.37, 11.979], [9.431, 7.835, 11.515], [8.237, 3.668, 12.812], [6.213, 5.321, 12.176], [5.263, 8.869, 7.7], [8.191, 2.645, 9.284], [-0.32, 9.864, 14.448], [6.665, 4.502, 8.848], [3.966, 8.426, 11.497], [1.81, 2.937, 9.243], [0.81, 10.486, 6.161], [10.165, 10.416, 12.919], [8.231, 9.89, 6.294], [1.686, 6.561, 12.752], [6.541, 6.842, 11.738], [1.843, 6.902, 14.35], [1.35, 1.77, 19.571], [0.596, 0.721, 8.547], [6.651, 3.787, 12.428], [9.608, 6.008, 15.153], [3.448, 6.298, 5.686], [4.139, 8.991, 5.396], [8.051, 7.261, 12.159], [2.563, 0.637, 11.728], [6.29, 2.956, 11.069], [2.056, 1.378, 8.865], [2.773, 7.46, 11.978], [9.425, 7.977, 9.896], [9.287, 1.272, 12.94], [6.566, 6.848, 10.094], [2.822, 3.564, 14.39], [9.297, 3.753, 9.851], [2.648, 2.212, 12.21], [1.498, 8.148, 5.266], [10.365, 4.466, 8.854], [9.585, 2.817, 12.586], [6.758, 9.815, 5.636], [2.825, 8.132, 7.477], [6.582, 3.024, 9.47], [8.307, 6.558, 8.147], [2.994, 7.885, 5.869], [4.007, 8.234, 9.878], [2.673, 0.608, 10.107], [1.955, 3.487, 13.066], [8.932, 0.849, 6.686], [0.196, 7.045, 12.207], [9.318, 9.075, 5.368], [3.603, 5.219, 6.947], [0.397, 2.699, 6.938], [4.455, 2.186, 7.334], [5.073, 0.924, 6.496], [1.93, 4.984, 12.382], [10.056, 2.997, 11.046], [5.297, 2.321, 8.732], [10.45, 8.149, 7.476], [1.056, 3.74, 8.047], [5.377, 7.902, 12.125], [9.045, 8.014, 8.305], [8.076, 9.159, 7.727], [1.197, 5.583, 23.534], [1.248, 9.776, 19.929], [8.193, 5.582, 23.531], [8.181, 8.489, 18.222], [6.308, 9.875, 17.835], [2.887, 5.872, 19.451], [2.85, 7.276, 17.78], [6.422, 0.651, 19.487], [8.186, 2.773, 23.59], [1.192, 0.332, 23.54], [-0.556, 1.624, 23.168], [-0.552, 0.37, 21.585], [8.117, 3.134, 18.077], [8.2, 9.462, 22.071], [8.198, 0.334, 23.542], [-0.557, 3.097, 21.782], [2.945, 6.872, 23.167], [8.142, 1.758, 19.644], [4.628, 6.996, 19.612], [4.694, 8.022, 23.594], [6.496, 5.914, 19.499], [4.69, 0.332, 23.527], [1.178, 8.541, 18.319], [6.453, 0.365, 21.584], [1.196, 4.21, 22.063], [1.071, 4.488, 19.709], [4.764, 4.524, 19.935], [-0.498, 2.381, 18.104], [4.758, 3.368, 18.249], [4.724, 1.816, 19.819], [8.19, 4.208, 22.065], [6.431, 5.619, 21.585], [-0.578, 5.915, 19.481], [3.056, 0.694, 19.55], [6.465, 9.811, 14.449], [4.688, 4.212, 22.067], [1.197, 2.774, 23.591], [4.969, 3.754, 16.196], [1.195, 8.024, 23.593], [-0.467, 10.02, 17.937], [8.21, 7.047, 19.735], [8.199, 1.37, 16.552], [6.449, 8.343, 21.782], [6.468, 7.351, 17.96], [4.69, 5.58, 23.545], [8.153, 9.758, 19.866], [2.933, 0.363, 21.579], [1.216, 7.043, 19.737], [4.696, 9.454, 22.064], [4.688, 2.772, 23.591], [-0.51, 7.469, 17.969], [2.946, 8.339, 21.774], [6.41, 6.533, 14.613], [2.94, 1.623, 23.161], [1.42, 3.157, 17.902], [2.942, 3.087, 21.766], [3.044, 9.934, 17.851], [6.444, 6.872, 23.169], [-0.552, 8.343, 21.772], [-0.551, 5.62, 21.58], [6.438, 3.092, 21.772], [-0.505, 0.822, 19.513], [-0.552, 6.876, 23.163], [1.197, 9.46, 22.065], [2.949, 5.616, 21.583], [4.724, 8.42, 18.167], [4.691, 9.706, 19.889], [8.19, 8.481, 16.162], [6.44, 1.626, 23.163], [8.2, 8.022, 23.594], [1.336, 1.467, 16.297], [8.184, 4.452, 19.929], [3.229, 2.019, 17.816], [4.394, 2.842, 14.738], [2.954, 0.702, 16.456], [6.607, 4.865, 15.633], [6.482, 8.203, 15.189], [1.165, 0.136, 12.363], [3.011, 4.518, 18.005], [2.814, 7.631, 15.77], [0.392, 3.196, 13.453], [4.366, 1.079, 15.372], [6.29, 2.033, 17.882], [0.671, 4.143, 16.324], [1.338, 8.69, 16.22], [6.416, 0.592, 15.985], [6.516, 4.633, 17.928], [-0.505, 0.683, 16.102], [-0.423, 7.924, 15.358], [8.4, 3.831, 15.905], [9.317, 5.003, 17.78], [4.527, 8.242, 16.047]]}, "run_times": ["melt and quench of 2 cells with the learned potential PET-MAD, 64 runs (164 atoms): 2,065 to 4,685 s each on 4 vCPUs (AMD EPYC, Intel Xeon).", "r²SCAN relaxation, 128 runs (164 atoms): 97 to 764 s each on 16 vCPUs (AMD EPYC, Intel Xeon).", "HSE06 single point, 4 runs (164 atoms): 404 to 773 s each on 16 vCPUs (AMD EPYC, Intel Xeon)."]}